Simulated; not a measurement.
{"formula": "C16H6F4N4", "space_group": "P2_1/c", "property": "effective masses", "method": {"name": "r²SCAN+rVV10 without spin–orbit coupling or phonons, as the bare bands' conductivity masses, averaged over each edge's carriers at 300 K", "program": "The DFT code and BoltzTraP2 26.3.1"}, "notes": ["A carrier's mass is the harmonic mean over directions.", "The distance to the next band is the least at one k-point, among the states within 0.1 eV of the edge.", "A density-of-states mass gives the effective density of states at 300 K, and can lie under the conductivity mass where a band isn't parabolic.", "Values are capped at 50 mₑ. A heavier mass is only rough, and the interpolation's noise can make it far too light.", "Coordinates of k are in the reciprocal axes of the conventional cell.", "The remaining notes are on the crystal's structure and ground state.", "In a crystal of molecules, the gap in r²SCAN+rVV10 was typically 35 to 45% narrower than by G₀W₀ in our tests."], "structure": {"cell": {"a": 13.109, "b": 6.177, "c": 7.744, "beta": 91.19}, "sites": [["C", "4e", 0.0271, 0.0105, 0.329], ["C", "4e", 0.0769, 0.508, 0.1329], ["C", "4e", 0.1013, 0.0038, 0.4578], ["C", "4e", 0.1535, 0.5164, 0.2626], ["C", "4e", 0.2222, 0.5238, 0.3698], ["C", "4e", 0.3035, 0.5314, 0.4905], ["C", "4e", 0.3387, 0.1327, 0.1044], ["C", "4e", 0.3698, 0.7039, 0.5233], ["H", "4e", 0.3075, 0.2076, 0.6228], ["H", "4e", 0.3724, 0.636, 0.9682], ["H", "4e", 0.4934, 0.733, 0.701], ["N", "4e", 0.4191, 0.0665, 0.1973], ["N", "4e", 0.4369, 0.6383, 0.6444], ["F", "4e", 0.0556, 0.0189, 0.165], ["F", "4e", 0.1989, 0.0106, 0.4134]], "relaxed_in": "r²SCAN+rVV10", "starting_structure": "a measured one from the Crystallography Open Database"}, "values": {"electron_mass_mₑ": 7.6, "electron_masses_by_direction_mₑ": {"along c": 3.9, "along b": 7.5, "along a": "over 50"}, "electron_density_of_states_mass_mₑ": 6.8, "effective_density_of_conduction_states_at_300_K_per_cm3": 4.4e+20, "conduction_bottom_at": "zone-boundary point k = (0.5, 0, 0)", "distance_to_the_next_conduction_band_eV": 0.13, "hole_mass_mₑ": 4.8, "hole_masses_by_direction_mₑ": {"at 15° from [101]": 2.5, "along b": 8.0, "at 14° from [10−1]": 10}, "hole_density_of_states_mass_mₑ": 4.5, "effective_density_of_valence_states_at_300_K_per_cm3": 2.4e+20, "valence_top_at": "Γ", "distance_to_the_next_valence_band_eV": 0.0}, "ground_state": {"method": "r²SCAN+rVV10", "program": "dft", "energy_above_hull_meV_per_atom": 458, "magnetic_order": "none"}, "notes_on_the_results": {"notes": ["The conduction band comes within 0.02 eV of its bottom at Γ too.", "Electrons, whose edge lies at the zone-boundary point k = (0.5, 0, 0): 3.85 mₑ along c, 7.45 along b and 990 along a, with a harmonic mean of 7.59. Their band comes within 0.02 eV of that edge at Γ, where the gap counts as direct. Their density-of-states mass, with all bands and valleys, is 6.78 mₑ. At the edge's own wavevector, the next band lies 0.44 eV higher. Among the states within 0.1 eV of the edge, that vertical distance falls to about 0.13 eV.", "The remaining notes are on the crystal's structure and ground state.", "Its volume ends 6% smaller than in the measured structure from which it began. The calculation leaves out thermal and zero-point expansion."], "on_the_method": {"known_error": "We have no test on crystals of molecules or on bands as narrow as its electrons' and holes', whose masses depend strongly on the functional, and whose real carriers often hop as small polarons."}}, "run_times": {"this_property": ["r²SCAN+rVV10 single point with band energies, 6 runs (60 atoms, 18 k-points): from 5 s (bands at 1 k-point) to 89 s (bands at 320 k-points) on 16 vCPUs, summing to 5.7 min.", "BoltzTraP2, band interpolation and Boltzmann transport (60 atoms, 6 bands, 321 irreducible k-points): 3 s on 4 vCPUs (AMD EPYC).", "Together these used 91 vCPU-minutes."]}}